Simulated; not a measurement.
{"formula": "NbBr5", "space_group": "P-1", "property": "relaxed structure and ground state", "method": {"name": "RPBE", "program": "dft", "in_general": "The crystal is relaxed with density functional theory in a plane-wave PAW code, using RPBE, a GGA functional, with spin. DFT starts from a learned potential's guess (PET-MAD or PET-OMat) where that lies near the starting structure, and from the starting structure too where the guess goes far. A few collinear magnetic orders are tried wherever a moment survives, and the relaxation keeps the starting symmetry unless such an order lowers it. All this is at 0 K, for perfectly ordered crystals, without zero-point energy, spin–orbit coupling, a Hubbard U or long-range dispersion forces."}, "caution": "Some of these results are doubtful; see the notes after them.", "values": {"volume_Å3_per_atom": 52.66, "density_g_per_cm3": 2.59, "formation_energy_eV_per_atom": -0.92, "band_gap_eV": 1.7, "least_direct_gap_eV": 1.7, "magnetic_order": "none"}, "structure": {"cell": {"a": 7.996, "b": 9.012, "c": 11.107, "alpha": 112.64, "beta": 83.37, "gamma": 120.69}, "sites": [["Nb", "2i", 0.0833, 0.1845, 0.2048], ["Br", "2i", 0.1072, 0.8538, 0.6085], ["Br", "2i", 0.0687, 0.6606, 0.8461], ["Br", "2i", 0.2229, 0.1495, 0.9608], ["Br", "2i", 0.2196, -0.0056, 0.217], ["Br", "2i", 0.3903, 0.48, 0.3039]], "relaxed_in": "RPBE", "starting_structure": "a measured one from the Crystallography Open Database", "before_relaxation": {"space_group": "P-1", "cell": {"a": 6.461, "b": 7.031, "c": 9.584, "alpha": 108.84, "beta": 90.89, "gamma": 116.16}, "sites": [["Nb", "2i", 0.1066, 0.2225, 0.2237], ["Br", "2i", 0.0778, 0.815, 0.5637], ["Br", "2i", 0.1233, 0.6183, 0.8526], ["Br", "2i", 0.2479, 0.1873, 0.9552], ["Br", "2i", 0.3074, 0.0057, 0.2482], ["Br", "2i", 0.4542, 0.5844, 0.3336]]}}, "measured": ["Measured at 215 K: a = 6.461 Å, b = 7.031 Å, c = 9.584 Å, α = 108.84°, β = 90.89° and γ = 116.16° (Tragl and Meyer, Zeitschrift für Kristallographie - New Crystal Structures 222, 161, 2007; COD 8102968). The relaxed volume is 73.9% larger. In the measured cell, the relaxed fractional coordinates put every atom within 0.62 Å of its measured place."], "notes_on_the_results": {"notes": ["Relaxed NbBr₅: space group P-1, 12 atoms in the primitive cell, 52.66 Å³ per atom, 2.59 g/cm³", "Neighbours: Nb has 6 Br (2 at 2.45, 2 at 2.50 and 2 at 2.77 Å) [NbBr₆ octahedron, uneven bonds, angles 77 to 104°]. Br1 has 1 Nb at 2.45 Å. Br2 has 1 Nb at 2.50 Å. Br3 has 2 Nb at 2.77 Å (103° apart). Br4 has 1 Nb at 2.50 Å. Br5 has 1 Nb at 2.45 Å.", "The strongest bonds, judged by their lengths, form separate Nb₂Br₁₀ groups, and the shortest contact between those is Br–Br at 4.70 Å.", "DFT ends in this structure from a learned potential's guess, which lay near the starting structure.", "Formation energy: −0.920 eV per atom, from bcc Nb (space group Im-3m) and solid Br₂ (space group Cmce).", "Magnetism: no moments survive from a start with parallel spins.", "Band gap (RPBE): 1.70 eV, direct, at the zone-boundary point k = (0, 0.5, 0). Here k is in the reciprocal axes of the conventional cell."], "on_the_method": {"caveats": ["Its layers, chains or molecules are all but unbound in this functional, so its volume probably depends on where the relaxation stopped."]}}, "run_times": {"this_calculation": ["RPBE single point (12 atoms, 24 k-points, spin-polarised): 14 s on 4 vCPUs (AMD EPYC).", "RPBE relaxation (12 atoms, 24 k-points, 22 steps): 76 s on 4 vCPUs (AMD EPYC).", "RPBE relaxation, 2 runs (12 atoms, 2 steps): 5 s (18 k-points) and 7 s (72 k-points) on 16 vCPUs (AMD EPYC).", "RPBE single point with band energies (12 atoms, 18 k-points, bands at 93 k-points): 8 s on 16 vCPUs (AMD EPYC).", "RPBE single point with band energies (12 atoms, 18 k-points, bands at 24 k-points): 10 s on 4 vCPUs (AMD EPYC).", "Together these used 12 vCPU-minutes."]}}